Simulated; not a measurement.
{"fragment": "IrH", "formula": "IrH", "face": "IrSi(011)", "about": "Part of a network of reactions for the thermal atomic layer deposition of IrSi on itself. The slab was cut from the crystal at rev-vdW-DF2's lattice (a = 5.556, b = 3.295, c = 6.265 Å), and is 7.4 Å thick, with its lowest 50% of atoms held and Si outermost. In rev-vdW-DF2 it had the lowest surface energy, by only 1 to 3%, of 38 endings of 9 low-index faces that aren't polar, each in its smallest cell, at chemical potentials midway between those of the film's equilibria with its two neighbouring solids. In rev-vdW-DF2's tests of this slab with Cl, CO and an adatom, a finer k-mesh than the energies' moved an energy of adsorption by up to 0.03 eV (1.6%), and more held layers by 0.07 eV (4.1%), where the percentages are of those energies' mean size.", "method": "Plane-wave PAW DFT. rev-vdW-DF2 made the structures and vibrations, from starts that learned potentials proposed, and r²SCAN+rVV10, optB88-vdW and RPBE are single points on those structures. optB88-vdW is close kin to rev-vdW-DF2, so their agreement shows little, and RPBE has no dispersion, so it binds large fragments too weakly. A star marks what is adsorbed. Each fragment is alone in its cell on a clean face, where a film that grows is crowded and rough. Energies are electronic, with no zero-point energy unless they say so. The slab is Ir48Si48, with its lowest 48 atoms held, in a cell of 1.57 nm² by 22.5 Å, with a dipole correction. Its k-mesh is 2×2 shifted for structures and 2×2 shifted for energies, which are extrapolated from a Gaussian smearing of 0.2 eV. Each energy had a search for lower electronic states. rev-vdW-DF2's also tested for a magnet, and the other methods have spin only where it found one. Free molecules and solids were relaxed in rev-vdW-DF2 too, in cells and meshes of their own, and each method has one cutoff for them and the slab. Atoms count as bonded within 1.22 times the sum of their covalent radii plus 0.1 Å, and hollows of different stacking aren't told apart. Wavenumbers are with the slab held still, so by the reduced mass the stretch of a bond to one of its atoms is too low, by up to about half where that atom is much the lighter.", "search": "The learned potential PET-MAD relaxed 32 starts, which were made by docking it at random sites. It then tried 16 changes to the lowest. Another learned potential relaxed 48 more starts. DFT relaxed 4 of the proposed structures.", "known_errors": ["Against 9 binding energies of H, O and small molecules on Ru, Rh and Ir, derived from measurements, the mean absolute error was 0.33 eV (29% of the mean size) in rev-vdW-DF2, 0.49 (43%) in r²SCAN+rVV10, 0.33 (29%) in optB88-vdW and 0.29 (25%) in RPBE. In rev-vdW-DF2, all of them were too strong. RPBE's error is mostly that of NH₃ and two alkanes, which it binds too weakly or not at all. In rev-vdW-DF2, 7 differences between them of over 0.2 eV (0.61 on average) were 25% off, and 100% had the right sign. So rev-vdW-DF2 missed our pass mark (0.2 eV and 25%, with differences under 50% off and 85% right in sign). Trends between faces are barely tested. No measured case had a halogen, a precursor or a large ligand, or was on Mo or a compound.", "In all 26 whole reactions that were checked against tabulated enthalpies (of metal halides, carbonyls and RuO₄), all four methods put the way from the gaseous precursor to the film too far uphill, by a mean 1.6 to 1.9 eV a molecule (47% to 57% of the mean size). Their spread doesn't show this error, and how it's shared among the steps is unknown.", "A random 75 early fragments were searched again, about three times as hard and from another seed. In rev-vdW-DF2 that found a state over 0.1 eV lower (3% of a mean formation energy) in 6 of them, by at most 0.8 eV. The larger ones among them had had about 50 to 65 starts on PET-MAD, where later ones have 112."], "formation_energy_eV": {"reaction": "Ir(solid) + 0.5 H2(g) → IrH*", "rev-vdW-DF2": 0.61, "r²SCAN+rVV10": 0.55, "optB88-vdW": 0.59, "RPBE": 0.6, "range": "0.06 eV, 10% of their mean size (0.06 eV without RPBE)", "signs": "agree"}, "in_rev-vdW-DF2": {"bonded": "Ir to 4 Ir and 2 Si", "bonds_to_the_slab_Å": {"Ir1–Si(s)": [2.25, 2.37], "Ir1–Ir(s)": [2.68, 2.69, 2.77, 2.8]}, "own_bonds_Å": {"Ir1–H2": 1.62}, "bader_charge_e": -0.89, "bader_charges_e": {"Ir1": -0.75, "H2": -0.14}, "work_function_eV": {"clean": 4.95, "with_it": 5.02}, "d_band_centre_of_the_bonded_atoms_when_clean_eV": -2.11, "largest_move_of_a_slab_atom_Å": 0.42, "wavenumbers_cm-1": "118 131 152 347 536 2032", "poses_and_their_eV_above_it_on_the_structures_mesh": [["Ir to 4 Ir and 2 Si", 0.0], ["Ir to 4 Ir and 2 Si; H to 1 Ir", 0.3], ["Ir to 2 Ir and 2 Si", 0.52]], "structure_Å": "Ir1 0.00 0.00 0.72; H2 0.45 1.15 1.77; Si(s) -0.11 0.04 -1.65; Ir(s) 1.95 1.23 -0.83; Ir(s) -2.38 -0.28 -0.73; Ir(s) -0.40 -2.27 -0.66; Ir(s) -0.65 2.32 -0.45; Si(s) 1.87 -1.20 0.33"}, "run_times": ["a search for a fragment's poses with the learned potential PET-MAD (98 atoms): 105 s on 16 vCPUs (AMD EPYC).", "relaxations with a learned potential, and not DFT (98 atoms): 9 s on one shared H100.", "rev-vdW-DF2 relaxation of a slab, 5 runs (96 to 98 atoms): 55 to 197 s each on 16 vCPUs (AMD EPYC, Intel Xeon).", "rev-vdW-DF2 single point on a slab, with a search for lower electronic states, 3 runs (96 to 98 atoms): 24 to 834 s each on 16 vCPUs (AMD EPYC, Intel Xeon).", "r²SCAN+rVV10 single point on a slab, with a search for lower electronic states, 2 runs (96 to 98 atoms): 116 to 126 s each on 16 vCPUs (AMD EPYC).", "optB88-vdW single point on a slab, with a search for lower electronic states, 2 runs (96 to 98 atoms): 24 to 49 s each on 16 vCPUs (AMD EPYC).", "RPBE single point on a slab, with a search for lower electronic states, 2 runs (96 to 98 atoms): 22 to 25 s each on 16 vCPUs (AMD EPYC).", "rev-vdW-DF2 force constants of an adsorbate by finite differences in the DFT code (98 atoms): 192 s on 16 vCPUs (AMD EPYC)."]}